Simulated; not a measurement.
{"material": "A free film of tetragonal (P4₂/nmc) HfO2 with (101) faces, 6 layers of cations thick, at its crystal's own lattice, with 2 × (H2O taken up) on each face of the cell, doped with 1 × (1 Si for Hf) in the cell", "series": ["A free film of tetragonal (P4₂/nmc) HfO2 with (101) faces, 6 layers of cations thick, at its crystal's own lattice, with both faces ended alike, doped with 1 × (1 Si for Hf) in the cell. What changes is the ending.", "A free film of HfO2, 6 layers of cations thick, with 4 in each, at its crystal's own lattice, with 2 × (H2O taken up) on each face of the cell, doped with 1 × (1 Si for Hf) in the cell. What changes is the phase and its face.", "A free film of a compound in the phase tetragonal (P4₂/nmc) with (101) faces, 6 layers of cations thick, at its crystal's own lattice, with 2 × (H2O taken up) on each face of the cell, doped with 1 × (1 Si for the host's cation) in the cell. What changes is the compound.", "A free film of tetragonal (P4₂/nmc) HfO2 with (101) faces, 6 layers of cations thick, at its crystal's own lattice, with 2 × (H2O taken up) on each face of the cell, doped with 1 × (a dopant's neutral group) in the cell. What changes is the dopant."], "method": "Plane-wave PAW DFT in VASP 6.6.1, with static nuclei and a 600 eV cutoff, on a neutral periodic film of Hf23SiO52H8 with 14 Å of vacuum and a dipole correction. It was cut from the crystal's r²SCAN+rVV10 structure (indexed on a cell of 3.565, 3.565 and 5.157 Å at 90.0°, 90.0° and 90.0°), with a face of 7.131 × 7.212 Å at 60.4°. Energies are on a 1×2 k-mesh that is shifted off Γ. Levels are on a 2×2 one with Γ, which can miss a band's edge, and so are HSE06's energies, as differences from r²SCAN+rVV10's. One-shot HSE06 is HSE06's energy and levels on r²SCAN+rVV10's orbitals, without self-consistency. There is no vibrational energy, substrate or electrode. The cell has 24 cation sites, 4 in each layer, so the dopants aren't dilute. At each depth the learned potential PET-MAD, with an electrostatic term of ours, searched their sites and surroundings, from the undoped film's r²SCAN+rVV10 structure. The dopants stay in the named layers of cations, or for an anion beside them, and anything that only balances their charge may lie about a layer further. The middle is only 2 layers under a face's, so it isn't the bulk. It is both central layers, which dopants may share, so the sign of the vacuum's step there can depend on which the search took. The faces' water and hydroxyls start as in the undoped film. Their protons may move, and their O may be replaced or taken, but they weren't otherwise searched again. A vacancy is the undoped film's site that ends empty, so one at an adsorbed water's or hydroxyl's place means that this has filled the vacancy in the lattice. r²SCAN+rVV10 relaxed the lowest few, with every atom free and steps from PET-MAD, and the other functionals' values are single points on the lowest that keeps the phase, or failing that the lowest. For the solution energy the undoped film takes up 1 cation of α-cristobalite and gives off 1 cation of monoclinic HfO2. By our own mark, a doped film keeps its phase if the bonds of the half of its cations that lie furthest from the dopants are, as vectors, within 0.16 Å of the undoped film's on average.", "known_errors": ["r²SCAN+rVV10's segregation energies, against 4 estimated from annealed surfaces (Y in ZrO2 and Al2O3, Ca in MgO and Mg in Al2O3): 143% off on average (our mark is 50%), and 3 are too large in size; 4 of 4 have the right sign. This missed our marks. Their trends across dopants, and the solution energies, are unchecked.", "The crystals' ionisation energies in HSE06, one-shot or self-consistent, against 9 from photoemission on oxides and GaN: 7% off on average (our mark is 10%), and 3 are too large in size; the changes between them are 71% off (mark 50%), and 24 of 27 go the right way. This missed our marks.", "A search with twice the effort, from another seed, found a lower form, by over 0.05 eV a cell, in 3 of 35 of the dopants' depths that keep their phase. The largest gain was 1.05 eV a cell, or 70% of their mean solution energy.", "With hydrogen on the faces, the levels depend on which of several nearly tied arrangements is lowest. In 33 of our first 94 watered films with several forms, those within 0.1 eV of each other differed by over 0.5 eV in the vacuum's step, and by up to 1.9 eV, or 30% of an ionisation energy.", "In PBEsol, Quantum ESPRESSO's energies for each area differ from VASP's by 1.1% on average, in 82 of our bare films.", "On average over the 348 of our bare HfO2 films that had both, one-shot HSE06 differs from self-consistent HSE06 by 0.3% in the energy for each area, +0.05 eV (+0.6%) in the ionisation energy and +0.13 eV (+2.5%) in the gap.", "Another code, our DFT code, with its own PAW files, puts the polar, antipolar and tetragonal crystals' r²SCAN+rVV10 energies over the monoclinic's within 2.1 meV per cation of VASP's, and within 3.5%.", "A dopant's own empty level may be further off. One-shot gaps are wider than self-consistent ones by 10% in TiO2, 32% in CeO2, and within 5% of them in our other compounds that had both.", "A doped film often has several nearly tied forms, and which is lowest can change the vacuum's step by 1 eV, or as much as its whole size."], "doubts": ["Some of these results are doubtful; see the notes after them."], "thickness_at_the_crystal's_density_nm": 1.76, "segregation_energy_eV_per_Si": {"about": "The film's energy with the dopants there, over that with them in its middle.", "in the top layer": {"r²SCAN+rVV10": -0.767, "r²SCAN": -0.889, "PBEsol": -0.585, "LDA": -0.32, "one-shot HSE06": -0.95, "methods_agree_on_the_sign": "yes"}, "in the second layer": {"r²SCAN+rVV10": -0.427, "r²SCAN": -0.511, "PBEsol": -0.335, "LDA": -0.175, "one-shot HSE06": -0.548, "methods_agree_on_the_sign": "yes"}}, "about_the_edges": "Against the vacuum beside each face. The film's own edges are its last filled and first empty levels, wherever in the film they lie.", "the_undoped_film's_own_edges_eV": {"r²SCAN+rVV10": {"top": {"ionisation_energy": 6.85, "electron_affinity": 2.13}, "bottom": {"ionisation_energy": 6.93, "electron_affinity": 2.21}, "gap": 4.72}, "one-shot HSE06": {"top": {"ionisation_energy": 7.64, "electron_affinity": 1.65}, "bottom": {"ionisation_energy": 7.72, "electron_affinity": 1.73}, "gap": 5.99}}, "about_the_sites": "Coordinations are Hoppe's effective ones, with their weighted bond lengths, and charges are Bader's.", "with_the_dopants": {"in the top layer": {"search": "PET-MAD relaxed 402 starts, of which 62 left the phase, and r²SCAN+rVV10 relaxed 7. Of PET-MAD's starts, 6 came from the forms that like dopants or hosts take. The others ended +0.00 (out of the phase), +0.08 (out of the phase), +0.12 (out of the phase), +0.14 (out of the phase), +0.23 (out of the phase) and +0.42 (out of the phase) eV from this one.", "r²SCAN+rVV10_change_in_the_bonds_far_from_them_A": 0.22, "that_change_in_each_layer_from_the_top_A": [0.71, 0.51, 0.46, 0.36, 0.19, 0.08], "solution_energy_eV_per_Si": {"r²SCAN+rVV10": 0.077, "r²SCAN": 0.096, "PBEsol": 0.184, "LDA": 0.274, "one-shot HSE06": 0.194, "methods_agree_on_the_sign": "yes"}, "change_from_the_undoped_film_in_the_top's_vacuum_over_the_bottom's_eV": {"r²SCAN+rVV10": -1.65, "r²SCAN": -1.65, "PBEsol": -1.5, "LDA": -1.51}, "the_film's_own_edges_eV": {"r²SCAN+rVV10": {"top": {"ionisation_energy": 5.19, "electron_affinity": 1.72}, "bottom": {"ionisation_energy": 6.92, "electron_affinity": 3.45}, "gap": 3.48}, "one-shot HSE06": {"top": {"ionisation_energy": 5.99, "electron_affinity": 1.21}, "bottom": {"ionisation_energy": 7.72, "electron_affinity": 2.94}, "gap": 4.79}}, "r²SCAN+rVV10_sites": [{"what": "Si", "depth_under_the_top_layer_A": 0.08, "coordination": 4.0, "bond_A": 1.67, "bader_charge_e": 3.21}]}, "in the second layer": {"search": "PET-MAD relaxed 378 starts, of which 45 left the phase, and r²SCAN+rVV10 relaxed 6. Of PET-MAD's starts, 6 came from the forms that like dopants or hosts take. The others ended -0.20 (out of the phase), +0.03, +0.03, +0.11 and +0.25 (out of the phase) eV from this one.", "r²SCAN+rVV10_change_in_the_bonds_far_from_them_A": 0.13, "that_change_in_each_layer_from_the_top_A": [0.74, 0.43, 0.23, 0.2, 0.13, 0.06], "solution_energy_eV_per_Si": {"r²SCAN+rVV10": 0.418, "r²SCAN": 0.474, "PBEsol": 0.434, "LDA": 0.419, "one-shot HSE06": 0.596, "methods_agree_on_the_sign": "yes"}, "change_from_the_undoped_film_in_the_top's_vacuum_over_the_bottom's_eV": {"r²SCAN+rVV10": -0.72, "r²SCAN": -0.72, "PBEsol": -0.65, "LDA": -0.64}, "the_film's_own_edges_eV": {"r²SCAN+rVV10": {"top": {"ionisation_energy": 6.13, "electron_affinity": 2.09}, "bottom": {"ionisation_energy": 6.93, "electron_affinity": 2.9}, "gap": 4.03}, "one-shot HSE06": {"top": {"ionisation_energy": 6.92, "electron_affinity": 1.59}, "bottom": {"ionisation_energy": 7.72, "electron_affinity": 2.4}, "gap": 5.33}}, "r²SCAN+rVV10_sites": [{"what": "Si", "depth_under_the_top_layer_A": 2.95, "coordination": 4.0, "bond_A": 1.676, "bader_charge_e": 3.21}]}, "in the middle": {"search": "PET-MAD relaxed 178 starts, of which 3 left the phase, and r²SCAN+rVV10 relaxed 3. Of PET-MAD's starts, 4 came from the forms that like dopants or hosts take. The others ended +0.00 and +0.10 eV from this one.", "r²SCAN+rVV10_change_in_the_bonds_far_from_them_A": 0.08, "that_change_in_each_layer_from_the_top_A": [0.05, 0.09, 0.19, 0.29, 0.23, 0.12], "solution_energy_eV_per_Si": {"r²SCAN+rVV10": 0.844, "r²SCAN": 0.985, "PBEsol": 0.768, "LDA": 0.594, "one-shot HSE06": 1.144, "methods_agree_on_the_sign": "yes"}, "change_from_the_undoped_film_in_the_top's_vacuum_over_the_bottom's_eV": {"r²SCAN+rVV10": 0.16, "r²SCAN": 0.16, "PBEsol": 0.15, "LDA": 0.15}, "the_film's_own_edges_eV": {"r²SCAN+rVV10": {"top": {"ionisation_energy": 6.93, "electron_affinity": 2.3}, "bottom": {"ionisation_energy": 6.85, "electron_affinity": 2.22}, "gap": 4.63}, "one-shot HSE06": {"top": {"ionisation_energy": 7.72, "electron_affinity": 1.81}, "bottom": {"ionisation_energy": 7.64, "electron_affinity": 1.73}, "gap": 5.92}}, "r²SCAN+rVV10_sites": [{"what": "Si", "depth_under_the_top_layer_A": 8.77, "coordination": 4.0, "bond_A": 1.688, "bader_charge_e": 3.2}]}}, "r²SCAN+rVV10_structure_with_the_dopants_in_the_top_layer": {"cell_A": [[7.131, 0.0, 0.0], [3.565, 6.269, 0.0], [0.0, 0.0, 34.3]], "fractional_positions": {"H": "0.3522 0.0732 0.7960; 0.8386 0.2091 0.7910; 0.0625 0.3261 0.7696; 0.5273 0.8118 0.7583; 0.0151 0.5172 0.2398; 0.9816 0.0075 0.2345; 0.6804 0.0651 0.2135; 0.1409 0.2369 0.2040", "O": "0.4638 0.0247 0.7767; 0.9596 0.1585 0.7736; 0.1299 0.3983 0.7557; 0.5905 0.6938 0.7379; 0.5579 0.3594 0.7263; 0.1724 0.7475 0.7250; 0.7498 0.9518 0.7139; 0.2380 0.0444 0.6977; 0.8624 0.3970 0.6939; 0.2429 0.4152 0.6858; 0.4565 0.6555 0.6668; 0.9020 0.6602 0.6547; 0.9255 0.0751 0.6530; 0.4594 0.0787 0.6400; 0.0731 0.2846 0.6140; 0.5723 0.3480 0.6110; 0.1424 0.7362 0.6102; 0.6740 0.7118 0.5995; 0.2801 0.9402 0.5734; 0.8106 0.0021 0.5704; 0.2609 0.4100 0.5639; 0.8025 0.3910 0.5478; 0.4179 0.6020 0.5246; 0.4786 0.0512 0.5246; 0.9051 0.6898 0.5214; 0.0636 0.0118 0.5110; 0.1581 0.3207 0.4871; 0.6360 0.2423 0.4857; 0.6060 0.7242 0.4767; 0.1515 0.7038 0.4592; 0.7625 0.9151 0.4380; 0.8271 0.3621 0.4380; 0.2501 0.0082 0.4339; 0.4068 0.3238 0.4245; 0.5076 0.6321 0.4005; 0.9791 0.5562 0.3988; 0.9520 0.0388 0.3904; 0.4994 0.0150 0.3721; 0.1751 0.6752 0.3527; 0.1122 0.2259 0.3515; 0.5973 0.3180 0.3471; 0.7522 0.6380 0.3383; 0.8612 0.9439 0.3132; 0.3226 0.8639 0.3130; 0.2866 0.3650 0.3019; 0.8551 0.3272 0.2860; 0.5239 0.9904 0.2700; 0.4661 0.5472 0.2663; 0.9320 0.6503 0.2569; 0.1236 0.9340 0.2490; 0.1662 0.2917 0.2277; 0.7342 0.1471 0.2266", "Hf": "0.4177 0.1623 0.7229; 0.9360 0.1035 0.7169; 0.9471 0.6193 0.7132; 0.7668 0.4522 0.6367; 0.2488 0.9533 0.6352; 0.2611 0.4234 0.6279; 0.7693 0.9377 0.6250; 0.1120 0.7641 0.5479; 0.5819 0.2781 0.5444; 0.1269 0.2263 0.5422; 0.6093 0.7333 0.5407; 0.4542 0.0769 0.4616; 0.9313 0.5875 0.4580; 0.4760 0.5373 0.4547; 0.9573 0.0431 0.4538; 0.8036 0.3859 0.3747; 0.2784 0.9010 0.3721; 0.8236 0.8537 0.3679; 0.3056 0.3547 0.3666; 0.1578 0.7002 0.2892; 0.6524 0.6731 0.2830; 0.6256 0.2181 0.2823; 0.1828 0.1529 0.2806", "Si": "0.4346 0.6151 0.7145"}}, "notes_on_the_results": {"doubts": ["No film that was relaxed with the dopants in the top layer keeps its phase: the bonds far from them change by 0.22 Å. So the values there, and the segregation energies that count from them, include that rearrangement of the film, and depend on the search.", "The film with the dopants in the second layer is only metastable. Another, in which the bonds far from them change by 0.21 Å, lies 0.20 eV a cell lower in r²SCAN+rVV10. No barrier towards the lower film was calculated, so this one may only rest on a shoulder on the way there.", "PET-MAD hasn't shown that the film with the dopants in the second layer returns to its phase with the host's own atoms put back, so its values may include a lasting rearrangement of the host.", "The undoped film may have such a lower form too, whether or not its own record has found one, so this doesn't show that the dopants cause it."]}, "run_times": ["a crystal's r²SCAN+rVV10 relaxation in VASP, with steps from PET-MAD, 7 runs (12 atoms): 264 to 519 s each on 8 vCPUs (AMD EPYC).", "a search of the faces with the learned potential PET-MAD, 4 runs (72 to 84 atoms): 217 to 603 s each on 16 vCPUs (AMD EPYC).", "a film's r²SCAN+rVV10 relaxation in VASP, with steps from PET-MAD, 25 runs (72 to 84 atoms): 611 to 2,444 s each on 16 vCPUs (AMD EPYC, Intel Xeon).", "a crystal's r²SCAN+rVV10 relaxation in VASP, with steps from PET-MAD, 3 runs (12 to 24 atoms): 415 to 482 s each on 16 vCPUs (AMD EPYC).", "a search of the dopants' sites with the learned potential PET-MAD, 10 runs (84 atoms): 380 to 1,698 s each on 32 vCPUs (AMD EPYC).", "a search of the dopants' sites with the learned potential PET-MAD, 9 runs (84 atoms): 34 to 265 s each on 8 vCPUs (AMD EPYC, Intel Xeon).", "a film's single points in VASP, in r²SCAN+rVV10, r²SCAN, PBEsol and the LDA, with Bader's charges by critic2, 4 runs (84 atoms): 1,591 to 2,533 s each on 16 vCPUs (AMD EPYC).", "a film's one-shot HSE06 single point in VASP, after one in r²SCAN+rVV10, 4 runs (84 atoms): 1,373 to 2,331 s each on 32 vCPUs (AMD EPYC, Intel Xeon).", "a crystal's single points in VASP, in r²SCAN+rVV10, r²SCAN, PBEsol and the LDA, with Bader's charges by critic2, 2 runs (12 atoms): 203 to 244 s each on 8 vCPUs (AMD EPYC).", "a crystal's one-shot HSE06 single point in VASP, after one in r²SCAN+rVV10, 3 runs (12 atoms): 104 to 234 s each on 8 vCPUs (AMD EPYC).", "a crystal's single points in VASP, in r²SCAN+rVV10, r²SCAN, PBEsol and the LDA, with Bader's charges by critic2 (12 atoms): 176 s on 16 vCPUs (AMD EPYC)."]}